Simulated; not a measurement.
{"formula": "CsKCo2Br6", "space_group": "C2/c", "property": "Bader charges", "method": {"name": "r²SCAN+U+rVV10 (U = 2.3 eV on Co), with Bader's analysis of the density", "program": "our DFT code", "known_error": "In our tests on over 100 crystals, our DFT code's and VASP's mean charges of an element differed by 0.01 e in the median, and by about 0.3 e at most, in perchlorates, where our DFT code's match a calculation with all the electrons."}, "notes": ["A Bader charge is not an oxidation state: in a salt it's usually smaller, and in an alloy it also counts how the atoms share the space.", "Our own script averages the atoms' charges, and gives any maximum of the density on a bond between two like atoms of a non-metal or metalloid to those atoms.", "The remaining notes are on the crystal's structure and ground state.", "In our tests on five chlorides and bromides, the gap in r²SCAN with a U was up to 1.5 eV too narrow.", "r²SCAN+U+rVV10 can choose the wrong magnetic order, or give one to a crystal that really has none."], "values": {"mean_charges_e": {"Cs": 0.86, "K": 0.84, "Co": 1.1, "Br": -0.65}, "mean_basin_volumes_Å3": {"Cs": 39.6, "K": 21.2, "Co": 14.3, "Br": 42.3}}, "structure": {"cell": {"a": 14.476, "b": 13.255, "c": 7.557, "beta": 105.54}, "sites": [["Cs", "4e", 0, 0.1897, 0.25], ["K", "4e", 0, 0.6155, 0.25], ["Co", "8f", 0.2145, 0.0839, 0.7524], ["Br", "8f", 0.1157, 0.4244, 0.168], ["Br", "8f", 0.1378, 0.0316, -0.004], ["Br", "8f", 0.1696, 0.2545, 0.6797]], "relaxed_in": "r²SCAN+U+rVV10 (U = 2.3 eV on Co)", "starting_structure": "a calculated one from the Alexandria database"}, "ground_state": {"method": "r²SCAN+U+rVV10", "program": "our DFT code", "energy_above_hull_meV_per_atom": 57, "magnetic_order": "antiferromagnetic"}, "run_times": {"this_property": ["Our DFT code, r²SCAN+U+rVV10 single point with Bader charges (20 atoms, 60 k-points, spin-polarised): 93 s on 16 vCPUs (Intel Xeon)."]}}